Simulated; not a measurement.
{"material": "an amorphous solid of 24.7% Li₂O, 75.3% B₂O₃ by moles", "nominal_atomic_percent": {"B": 33.42, "Li": 10.96, "O": 55.61}, "how_its_cells_were_made": "The learned potential PET-MAD-S 1.6 cooled 6 melts of about 99 atoms (starting temperature 2300 to 3000 K) at 65 to 82 K/ps, with its pressure corrected to DFT's, to 45% of their starting temperature, and then to 300 K in a few ps. VASP, in r²SCAN+rVV10 without spin, then relaxed each glass's atoms and volume at 0 K. Springs kept the hot anions from pairing. So fast a quench leaves more disorder than a real glass has, and the composition may really crystallise or unmix.", "cell": "Number 4 of 6. One cell's values scatter about the glass's.", "atoms_in_the_cell": {"B": 33, "Li": 11, "O": 55}, "structure": {"method": "A learned potential's quench, last relaxed in r²SCAN+rVV10 by our DFT code.", "cubic_cell_side_angstrom": 9.862, "positions_angstrom": {"B": [[2.96, 7.97, 5.03], [9.72, 7.63, 2.17], [2.94, 7.35, 9.16], [5.5, 7.62, 1.5], [2.1, 0.55, 7.06], [6.86, 3.75, 5.89], [4.36, 1.28, 4.44], [2.98, 3.9, 8.52], [5.32, 7.04, 8.82], [0.65, 8.37, 4.4], [3.41, 5.43, 4.67], [7.34, 7.16, 3.02], [5.3, 3.37, 8.06], [4.53, 9.54, 6.23], [1.8, 6.36, 1.29], [8.55, 5.4, 5.39], [9.53, 2.4, 1.86], [4.23, 2.28, 9.86], [0.72, 0.05, 1.74], [2.96, 9.68, 0.52], [2.43, 3.09, 4.23], [5.33, 9.85, 2.58], [0.24, 9.35, 8.46], [9.03, 2.48, 7.59], [8.28, 3.42, 3.98], [6.56, 8.23, 7.17], [8.37, 7.88, 5.35], [6.1, 3.84, 0.49], [0.45, 7.04, 8.56], [0.47, 4.6, 8.35], [0.82, 2.23, 5.88], [1.56, 4.02, 2.15], [8.86, 1.37, 9.5]], "Li": [[4.22, 3.7, 5.87], [8.3, 0.18, 3.34], [7.54, 5.49, 8.19], [8.62, 5.18, 1.34], [1.07, 5.74, 4.14], [5.43, 7.04, 4.61], [2.72, 1.44, 2.18], [4.42, 0.17, 8.6], [6.88, 2.1, 1.92], [5.51, 4.85, 2.75], [6.31, 1.21, 7.04]], "O": [[0.63, 7.44, 3.4], [4.86, 8.76, 1.83], [4.06, 4.06, 7.68], [7.63, 8.47, 6.41], [0.32, 3.7, 1.62], [5.2, 2.86, 0.95], [4.98, 2.05, 8.6], [7.58, 4.88, 6.25], [6.01, 3.15, 6.74], [8.61, 2.51, 3.04], [9.33, 8.88, 4.87], [1.87, 8.81, 4.91], [3.6, 2.36, 4.73], [5.73, 7.16, 0.26], [8.58, 2.08, 0.75], [9.35, 2.32, 6.27], [5.57, 9.21, 7.29], [7.09, 3.18, 4.67], [9.54, 9.08, 2.0], [2.43, 3.17, 2.77], [4.09, 6.9, 8.38], [6.6, 0.34, 2.64], [9.48, 8.15, 8.6], [5.14, 0.71, 5.42], [1.15, 2.51, 4.63], [6.03, 6.88, 2.58], [2.47, 4.43, 4.84], [0.0, 0.46, 9.43], [0.64, 1.38, 2.02], [3.65, 1.02, 0.52], [4.72, 5.24, 4.55], [3.08, 3.19, 9.66], [6.41, 7.08, 7.91], [7.33, 7.49, 4.33], [6.89, 4.39, 1.42], [3.21, 8.8, 9.41], [1.76, 7.13, 8.38], [1.91, 5.35, 2.24], [1.1, 9.57, 7.46], [9.47, 3.53, 8.32], [8.2, 1.59, 8.26], [8.38, 6.99, 2.19], [9.65, 5.79, 8.54], [3.38, 0.14, 6.98], [4.28, 0.71, 3.19], [9.11, 6.59, 5.65], [2.9, 6.61, 0.57], [8.95, 4.62, 4.3], [2.75, 6.66, 4.71], [2.0, 9.44, 1.49], [4.2, 8.35, 5.43], [0.58, 6.97, 1.1], [6.14, 4.15, 8.99], [1.79, 4.5, 8.17], [1.77, 1.86, 6.81]]}}, "density": {"method": "The volume that VASP's r²SCAN+rVV10 gave after the learned potential's quench.", "known_error": "It was 4% from the measured density (root mean square) in 45 oxide glasses and dense films.", "g_per_cm3": 2.27}, "thermal_conductivity": {"method": "Calculated by the harmonic theory of Allen and Feldman, in r²SCAN+rVV10 without spin, by our plane-wave PAW DFT code. That relaxed the cell's atoms again at its volume, to 0.003 eV/Å, and found its force constants by perturbation theory, at 500 eV and Γ. They were interpolated to 4×4×4 wavevectors, with the long-ranged forces of the Born charges. A mode's diffusivity sums its couplings to the others by the heat flux, and we gave that sum's delta function a Gaussian's standard deviation of 2 meV, which is four spacings of the lower half of the modes. The modes have Bose–Einstein statistics, and the structure is frozen at every temperature. Anharmonicity, the long free paths of sound waves, any electrons' heat and a film's interfaces are left out.", "known_error": "It usually reads low, and it failed its check on films. For about 55 bulk oxide glasses at room temperature, it gave a median 0.8 of the measured value, and 0.65 to 1.1 for eight in ten. About a quarter of those were measured as diffusivities, which we multiplied by our own heat capacities. For 19 oxide and nitride films the median was 0.8 too, but that range was 0.5 to 1.6, and it predicted the changes between one laboratory's films no better than assuming none. In–Zn and In–Ga–Zn oxides read 0.45 to 0.75, and no oxide of Hf or Zr could be checked. Other temperatures are nearly unchecked, and the cold values can be much lower still, as Si₃N₄'s was at 100 K.", "at_300_k_w_per_m_k": 0.878, "along_x_y_and_z_at_300_k_w_per_m_k": [0.81, 0.969, 0.856], "by_temperature_w_per_m_k": {"100 K": 0.379, "150 K": 0.542, "200 K": 0.675, "250 K": 0.786, "300 K": 0.878, "400 K": 1.02, "500 K": 1.12, "600 K": 1.2}}, "dielectric_response": {"method": "Perturbation theory in r²SCAN+rVV10 by our DFT code, on a shifted 2×2×2 mesh, with the ions' part from the harmonic modes at Γ. One soft mode can dominate that part in a cell.", "known_error": "These weren't themselves checked against measurements. In 356 oxide cells both constants were a median 2% above those of a method in VASP, whose static constant erred by about 25% against measured oxides. That one was 1.6 to 1.8 times too high for five of nine films with much La or Zr, and only 0.4 to 0.6 of the four highest measured constants, those of Nb₂O₅, SrTa₂O₆, LaLuO₃ and a bismuth borate.", "electronic_dielectric_constant": 2.47, "static_dielectric_constant": 5.45, "mean_born_charges_e": {"B": 2.3, "Li": 1.09, "O": -1.6}}, "run_times": ["r²SCAN+rVV10 relaxation, perturbation theory with a field and Allen–Feldman sums in our DFT code (99 atoms): 303 s on 16 vCPUs (AMD EPYC)."]}